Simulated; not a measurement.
{"material": "amorphous Sm₀.₈Sc₀.₂O₁.₅ on 4H-SiC", "family": "amorphous insulators on GaN and silicon carbide", "design": {"channel": "4H-SiC", "host": "Sm", "guest": "Sc", "share": 0.2, "nitrogen": 0}, "what": "one periodic stack of partly crystallised Sm₀.₈Sc₀.₂O₁.₅ and 4H-SiC(0001), with two interfaces", "formula": "Sc7Sm29C120H24O66Si120", "method": "Quenched from the melt with the learned potential PET-MAD, and partly relaxed in r²SCAN (our DFT code) with the channel's inner planes held. The barriers use this stack's line-up, HSE06 edges for the channel, and dielectric-dependent PBE0 edges for the vibrating glass. The channel is two mirrored halves, whose backs are capped with hydrogen and face each other across a gap.", "check_against_measurements": {"summary": "Barriers for holes were compared with 18 photoemission values from three groups, mostly of simple oxides on GaN. A change of insulator within one group's values was 0.63 eV off, against 1.03 eV for predicting no change, but among the metal oxides alone it was hardly better than predicting no change. Barriers for electrons failed the same check (1.6 eV off, no better than no change), and oxynitrides, the interface's own dipole and the other properties are unchecked.", "properties": {"barrier for holes": {"bar": "missed, with an error in a change of 0.63 eV, where 0.5 was allowed and predicting no change gives 1.03", "least_change_taken_as_resolved": "0.65 eV"}}, "failed": {"barrier for electrons": "an error in a change of 1.63 eV, against a bar of 0.50 and 1.60 for predicting no change"}}, "known_limit": "Against 12 measured cases on GaN and SiC, ten of this method's conduction edges were within about 0.8 eV, as often high as low. MgO's was about 3 eV too low, and that of an oxide of Al and Ti 1.5 eV too high. So a change in the barrier for electrons between insulators was no better than predicting none. Where our DFT code holds a lanthanide's 4f shell in the core, it uses pslibrary's PAW files with an added f projector. That projector was set by agreement with VASP, so a repeat in VASP isn't wholly independent.", "caveats": ["The learned potential treated Sm as Y. DFT has Sm with its 4f shell in the core, so the edges leave out any 4f levels.", "By our own rule, a cell is partly crystallised if its cations' strongest Bragg peak is over half a perfect crystal's. Glassy ones have 0.15 to 0.4 of it, and some lie between.", "The hybrid's gaps of these glasses can miss those of real films by about 2 eV either way. Silica's is 9.9 eV against a measured 8.9 (Afanas'ev and Stesmans, 2000), and MgO's barriers on GaN are 2.3 eV for holes and 0.1 for electrons, against a measured 1.2 and 2.8 (Supardan and colleagues, 2019)."], "caution": "Some of these results are doubtful; see the notes after them.", "quench_ps": 13.8, "partly_crystallised": true, "strongest_bragg_peak_of_the_cations": 0.518, "barriers_ev": {"electrons": -0.282, "holes": 2.606}, "r2scan_gap_at_one_k_point_ev": 2.132, "largest_force_left_ev_angstrom": 0.074, "structure_from_learned_potential": {"lattice_angstrom": [[9.228, 5.328, 0.0], [-9.228, 5.328, 0.0], [0.0, 0.0, 44.859]], "sites_fractional": [["Si", 0.0018, 0.5013, 0.6117], ["Si", 0.1691, 0.8355, 0.6126], ["Si", 0.9994, 0.9953, 0.6099], ["Si", 0.1681, 0.3346, 0.6111], ["Si", 0.3332, 0.6681, 0.6131], ["Si", 0.3353, 0.1693, 0.6135], ["Si", 0.5035, 0.5016, 0.6119], ["Si", 0.6661, 0.8395, 0.6106], ["Si", 0.5027, 0.0052, 0.611], ["Si", 0.6734, 0.3359, 0.6108], ["Si", 0.8348, 0.6671, 0.6096], ["Si", 0.8356, 0.166, 0.6089], ["C", 0.1683, 0.6684, 0.598], ["C", 0.334, 0.0029, 0.598], ["C", 0.1677, 0.1668, 0.5978], ["C", 0.3359, 0.502, 0.5984], ["C", 0.4975, 0.8347, 0.5974], ["C", 0.5028, 0.3346, 0.5981], ["C", 0.6672, 0.6695, 0.5973], ["C", 0.8353, 0.9996, 0.5958], ["C", 0.6692, 0.1681, 0.5962], ["C", 0.8369, 0.502, 0.5964], ["C", 0.0028, 0.8322, 0.5966], ["C", 0.0026, 0.3357, 0.5968], ["Si", 0.1671, 0.6673, 0.5555], ["Si", 0.3332, 0.0006, 0.5555], ["Si", 0.1671, 0.1668, 0.5552], ["Si", 0.3339, 0.5006, 0.5554], ["Si", 0.4989, 0.8332, 0.5551], ["Si", 0.5002, 0.3333, 0.5554], ["Si", 0.6663, 0.6669, 0.555], ["Si", 0.8335, 0.9996, 0.5543], ["Si", 0.6667, 0.1668, 0.5545], ["Si", 0.8341, 0.5002, 0.5546], ["Si", 0.0009, 0.833, 0.5547], ["Si", 0.0006, 0.3341, 0.5547], ["C", 0.1667, 0.5, 0.5409], ["C", 0.3333, 0.8333, 0.5409], ["C", 0.1667, 1.0, 0.5409], ["C", 0.3333, 0.3333, 0.5409], ["C", 0.5, 0.6667, 0.5409], ["C", 0.5, 0.1667, 0.5409], ["C", 0.6667, 0.5, 0.5409], ["C", 0.8333, 0.8333, 0.5409], ["C", 0.6667, 1.0, 0.5409], ["C", 0.8333, 0.3333, 0.5409], ["C", 0.0, 0.6667, 0.5409], ["C", 0.0, 0.1667, 0.5409], ["Si", 0.1667, 0.5, 0.4986], ["Si", 0.3333, 0.8333, 0.4986], ["Si", 0.1667, 1.0, 0.4986], ["Si", 0.3333, 0.3333, 0.4986], ["Si", 0.5, 0.6667, 0.4986], ["Si", 0.5, 0.1667, 0.4986], ["Si", 0.6667, 0.5, 0.4986], ["Si", 0.8333, 0.8333, 0.4986], ["Si", 0.6667, 1.0, 0.4986], ["Si", 0.8333, 0.3333, 0.4986], ["Si", 0.0, 0.6667, 0.4986], ["Si", 0.0, 0.1667, 0.4986], ["C", 0.1667, 0.6667, 0.4846], ["C", 0.3333, 0.0, 0.4846], ["C", 0.1667, 0.1667, 0.4846], ["C", 0.3333, 0.5, 0.4846], ["C", 0.5, 0.8333, 0.4846], ["C", 0.5, 0.3333, 0.4846], ["C", 0.6667, 0.6667, 0.4846], ["C", 0.8333, 0.0, 0.4846], ["C", 0.6667, 0.1667, 0.4846], ["C", 0.8333, 0.5, 0.4846], ["C", 0.0, 0.8333, 0.4846], ["C", 0.0, 0.3333, 0.4846], ["Si", 0.1667, 0.6667, 0.4425], ["Si", 0.3333, 0.0, 0.4425], ["Si", 0.1667, 0.1667, 0.4425], ["Si", 0.3333, 0.5, 0.4425], ["Si", 0.5, 0.8333, 0.4425], ["Si", 0.5, 0.3333, 0.4425], ["Si", 0.6667, 0.6667, 0.4425], ["Si", 0.8333, 0.0, 0.4425], ["Si", 0.6667, 0.1667, 0.4425], ["Si", 0.8333, 0.5, 0.4425], ["Si", 0.0, 0.8333, 0.4425], ["Si", 0.0, 0.3333, 0.4425], ["C", 1.0, 0.5, 0.4286], ["C", 0.1667, 0.8333, 0.4286], ["C", 0.0, 0.0, 0.4286], ["C", 0.1667, 0.3333, 0.4286], ["C", 0.3333, 0.6667, 0.4286], ["C", 0.3333, 0.1667, 0.4286], ["C", 0.5, 0.5, 0.4286], ["C", 0.6667, 0.8333, 0.4286], ["C", 0.5, 1.0, 0.4286], ["C", 0.6667, 0.3333, 0.4286], ["C", 0.8333, 0.6667, 0.4286], ["C", 0.8333, 0.1667, 0.4286], ["Si", 1.0, 0.5, 0.3864], ["Si", 0.1667, 0.8333, 0.3864], ["Si", 0.0, 0.0, 0.3864], ["Si", 0.1667, 0.3333, 0.3864], ["Si", 0.3333, 0.6667, 0.3864], ["Si", 0.3333, 0.1667, 0.3864], ["Si", 0.5, 0.5, 0.3864], ["Si", 0.6667, 0.8333, 0.3864], ["Si", 0.5, 1.0, 0.3864], ["Si", 0.6667, 0.3333, 0.3864], ["Si", 0.8333, 0.6667, 0.3864], ["Si", 0.8333, 0.1667, 0.3864], ["C", 0.1667, 0.6667, 0.3723], ["C", 0.3333, 0.0, 0.3723], ["C", 0.1667, 0.1667, 0.3723], ["C", 0.3333, 0.5, 0.3723], ["C", 0.5, 0.8333, 0.3723], ["C", 0.5, 0.3333, 0.3723], ["C", 0.6667, 0.6667, 0.3723], ["C", 0.8333, 0.0, 0.3723], ["C", 0.6667, 0.1667, 0.3723], ["C", 0.8333, 0.5, 0.3723], ["C", 0.0, 0.8333, 0.3723], ["C", 0.0, 0.3333, 0.3723], ["H", 0.1667, 0.6667, 0.3485], ["H", 0.3333, 0.0, 0.3485], ["H", 0.1667, 0.1667, 0.3485], ["H", 0.3333, 0.5, 0.3485], ["H", 0.5, 0.8333, 0.3485], ["H", 0.5, 0.3333, 0.3485], ["H", 0.6667, 0.6667, 0.3485], ["H", 0.8333, 0.0, 0.3485], ["H", 0.6667, 0.1667, 0.3485], ["H", 0.8333, 0.5, 0.3485], ["H", 0.0, 0.8333, 0.3485], ["H", 0.0, 0.3333, 0.3485], ["Si", 0.0024, 0.5025, 0.9982], ["Si", 0.1667, 0.8362, 0.0002], ["Si", 0.0042, 0.0021, 0.0007], ["Si", 0.1682, 0.3371, 0.9986], ["Si", 0.3391, 0.6717, 0.0002], ["Si", 0.3379, 0.1757, 0.0], ["Si", 0.5026, 0.5067, 0.9995], ["Si", 0.6717, 0.84, 0.0004], ["Si", 0.4984, 0.002, 0.0005], ["Si", 0.6672, 0.3358, 0.9984], ["Si", 0.8318, 0.6699, 0.9995], ["Si", 0.8335, 0.1689, 0.9994], ["C", 0.1685, 0.6689, 0.013], ["C", 0.3329, 0.0042, 0.0139], ["C", 0.1692, 0.1711, 0.0138], ["C", 0.3347, 0.5026, 0.0136], ["C", 0.5036, 0.8382, 0.0144], ["C", 0.5044, 0.34, 0.0136], ["C", 0.6674, 0.6711, 0.0142], ["C", 0.8379, 0.0052, 0.014], ["C", 0.6668, 0.1694, 0.0133], ["C", 0.8348, 0.502, 0.0125], ["C", 0.0002, 0.834, 0.0143], ["C", 0.0004, 0.3361, 0.0129], ["Si", 0.1666, 0.6666, 0.0557], ["Si", 0.333, 0.0007, 0.0561], ["Si", 0.1671, 0.1676, 0.0559], ["Si", 0.3335, 0.5002, 0.0558], ["Si", 0.5007, 0.8341, 0.0563], ["Si", 0.5011, 0.3347, 0.0559], ["Si", 0.6666, 0.6672, 0.0561], ["Si", 0.8342, 0.0011, 0.0561], ["Si", 0.6668, 0.1674, 0.0558], ["Si", 0.8336, 0.5, 0.0554], ["Si", 0.9999, 0.8332, 0.0562], ["Si", 1.0, 0.3339, 0.0555], ["C", 0.1667, 0.5, 0.07], ["C", 0.3333, 0.8333, 0.07], ["C", 0.1667, 1.0, 0.07], ["C", 0.3333, 0.3333, 0.07], ["C", 0.5, 0.6667, 0.07], ["C", 0.5, 0.1667, 0.07], ["C", 0.6667, 0.5, 0.07], ["C", 0.8333, 0.8333, 0.07], ["C", 0.6667, 1.0, 0.07], ["C", 0.8333, 0.3333, 0.07], ["C", 0.0, 0.6667, 0.07], ["C", 0.0, 0.1667, 0.07], ["Si", 0.1667, 0.5, 0.1123], ["Si", 0.3333, 0.8333, 0.1123], ["Si", 0.1667, 1.0, 0.1123], ["Si", 0.3333, 0.3333, 0.1123], ["Si", 0.5, 0.6667, 0.1123], ["Si", 0.5, 0.1667, 0.1123], ["Si", 0.6667, 0.5, 0.1123], ["Si", 0.8333, 0.8333, 0.1123], ["Si", 0.6667, 1.0, 0.1123], ["Si", 0.8333, 0.3333, 0.1123], ["Si", 0.0, 0.6667, 0.1123], ["Si", 0.0, 0.1667, 0.1123], ["C", 0.1667, 0.6667, 0.1263], ["C", 0.3333, 0.0, 0.1263], ["C", 0.1667, 0.1667, 0.1263], ["C", 0.3333, 0.5, 0.1263], ["C", 0.5, 0.8333, 0.1263], ["C", 0.5, 0.3333, 0.1263], ["C", 0.6667, 0.6667, 0.1263], ["C", 0.8333, 0.0, 0.1263], ["C", 0.6667, 0.1667, 0.1263], ["C", 0.8333, 0.5, 0.1263], ["C", 0.0, 0.8333, 0.1263], ["C", 0.0, 0.3333, 0.1263], ["Si", 0.1667, 0.6667, 0.1684], ["Si", 0.3333, 0.0, 0.1684], ["Si", 0.1667, 0.1667, 0.1684], ["Si", 0.3333, 0.5, 0.1684], ["Si", 0.5, 0.8333, 0.1684], ["Si", 0.5, 0.3333, 0.1684], ["Si", 0.6667, 0.6667, 0.1684], ["Si", 0.8333, 0.0, 0.1684], ["Si", 0.6667, 0.1667, 0.1684], ["Si", 0.8333, 0.5, 0.1684], ["Si", 0.0, 0.8333, 0.1684], ["Si", 0.0, 0.3333, 0.1684], ["C", 1.0, 0.5, 0.1823], ["C", 0.1667, 0.8333, 0.1823], ["C", 0.0, 0.0, 0.1823], ["C", 0.1667, 0.3333, 0.1823], ["C", 0.3333, 0.6667, 0.1823], ["C", 0.3333, 0.1667, 0.1823], ["C", 0.5, 0.5, 0.1823], ["C", 0.6667, 0.8333, 0.1823], ["C", 0.5, 1.0, 0.1823], ["C", 0.6667, 0.3333, 0.1823], ["C", 0.8333, 0.6667, 0.1823], ["C", 0.8333, 0.1667, 0.1823], ["Si", 1.0, 0.5, 0.2245], ["Si", 0.1667, 0.8333, 0.2245], ["Si", 0.0, 0.0, 0.2245], ["Si", 0.1667, 0.3333, 0.2245], ["Si", 0.3333, 0.6667, 0.2245], ["Si", 0.3333, 0.1667, 0.2245], ["Si", 0.5, 0.5, 0.2245], ["Si", 0.6667, 0.8333, 0.2245], ["Si", 0.5, 1.0, 0.2245], ["Si", 0.6667, 0.3333, 0.2245], ["Si", 0.8333, 0.6667, 0.2245], ["Si", 0.8333, 0.1667, 0.2245], ["C", 0.1667, 0.6667, 0.2386], ["C", 0.3333, 0.0, 0.2386], ["C", 0.1667, 0.1667, 0.2386], ["C", 0.3333, 0.5, 0.2386], ["C", 0.5, 0.8333, 0.2386], ["C", 0.5, 0.3333, 0.2386], ["C", 0.6667, 0.6667, 0.2386], ["C", 0.8333, 0.0, 0.2386], ["C", 0.6667, 0.1667, 0.2386], ["C", 0.8333, 0.5, 0.2386], ["C", 0.0, 0.8333, 0.2386], ["C", 0.0, 0.3333, 0.2386], ["H", 0.1667, 0.6667, 0.2624], ["H", 0.3333, 0.0, 0.2624], ["H", 0.1667, 0.1667, 0.2624], ["H", 0.3333, 0.5, 0.2624], ["H", 0.5, 0.8333, 0.2624], ["H", 0.5, 0.3333, 0.2624], ["H", 0.6667, 0.6667, 0.2624], ["H", 0.8333, 0.0, 0.2624], ["H", 0.6667, 0.1667, 0.2624], ["H", 0.8333, 0.5, 0.2624], ["H", 0.0, 0.8333, 0.2624], ["H", 0.0, 0.3333, 0.2624], ["Sm", 0.4167, 0.5487, 0.7441], ["O", 0.8322, 0.6651, 0.6462], ["O", 0.4934, 0.5246, 0.8961], ["Sm", 0.4633, 0.7588, 0.8074], ["O", 0.1441, 0.8271, 0.9068], ["O", 0.8392, 0.1566, 0.6452], ["Sm", 0.1117, 0.4635, 0.8123], ["Sm", 0.4337, 0.3694, 0.8102], ["O", 0.67, 0.2041, 0.7669], ["Sm", 0.8152, 0.7828, 0.7487], ["O", 0.347, 0.1928, 0.9636], ["O", 0.3705, 0.8644, 0.7761], ["O", 0.5074, 0.5173, 0.9626], ["O", 0.7317, 0.4796, 0.9019], ["O", 0.3135, 0.6688, 0.7173], ["O", 0.5801, 0.57, 0.7126], ["O", 0.2576, 0.3784, 0.7115], ["O", 0.3268, 0.2501, 0.852], ["O", 0.6512, 0.502, 0.8268], ["O", 0.7963, 0.5854, 0.7673], ["Sm", 0.9468, 0.6363, 0.9311], ["O", 0.8999, 0.0338, 0.8476], ["O", 0.6945, 0.341, 0.6467], ["O", 0.3566, 0.6854, 0.964], ["O", 0.2124, 0.8814, 0.7105], ["Sm", 0.2241, 0.9236, 0.8004], ["Sm", 0.3653, 0.8555, 0.6803], ["Sm", 0.8271, 0.3794, 0.8723], ["O", 0.4468, 0.364, 0.7619], ["Sm", 0.1077, 0.183, 0.8654], ["O", 0.0058, 0.907, 0.7845], ["Sm", 0.863, 0.0112, 0.9332], ["O", 0.4875, 0.9986, 0.9639], ["O", 0.4281, 0.148, 0.9077], ["Sc", 0.6518, 0.1834, 0.8115], ["O", 0.2662, 0.6775, 0.8418], ["Sc", 0.1264, 0.7278, 0.8668], ["O", 0.6247, 0.1572, 0.8589], ["Sc", 0.3473, 0.5769, 0.8698], ["O", 0.9246, 0.6586, 0.8514], ["O", 0.0858, 0.1383, 0.9111], ["Sc", 0.867, 0.5762, 0.8088], ["O", 0.3236, 0.6662, 0.6501], ["Sm", 0.644, 0.1468, 0.9317], ["O", 0.071, 0.0739, 0.7027], ["Sm", 0.5352, 0.6955, 0.9311], ["Sm", 0.1603, 0.7081, 0.7418], ["O", 0.8262, 0.6705, 0.9635], ["O", 0.8249, 0.1629, 0.9624], ["O", 0.941, 0.2519, 0.6994], ["O", 0.8498, 0.2128, 0.9026], ["Sc", 0.004, 0.1544, 0.6683], ["Sm", 0.1948, 0.036, 0.9334], ["Sm", 0.6443, 0.3776, 0.7479], ["Sm", 0.0453, 0.206, 0.7359], ["O", 0.5539, 0.9249, 0.9104], ["O", 0.1504, 0.3976, 0.8583], ["Sc", 0.0757, 0.907, 0.6833], ["Sm", 0.3308, 0.8244, 0.9323], ["O", 0.0068, 0.506, 0.9605], ["O", 0.1656, 0.8383, 0.9632], ["O", 0.34, 0.5239, 0.7966], ["O", 0.3365, 0.1804, 0.65], ["O", 0.5112, 0.0183, 0.6475], ["O", 0.5534, 0.7328, 0.8508], ["O", 0.6842, 0.8502, 0.964], ["Sm", 0.9002, 0.0376, 0.7994], ["O", 0.0028, 0.5006, 0.6484], ["O", 0.1649, 0.3421, 0.9626], ["O", 0.883, 0.7548, 0.7028], ["O", 0.2353, 0.9324, 0.848], ["O", 0.5637, 0.9904, 0.7067], ["O", 0.173, 0.8425, 0.6495], ["Sm", 0.1585, 0.4917, 0.6839], ["O", 0.9935, 0.9826, 0.6466], ["Sm", 0.0811, 0.4004, 0.9258], ["O", 0.5916, 0.7576, 0.7656], ["Sm", 0.6933, 0.1713, 0.6778], ["O", 0.3033, 0.6235, 0.9086], ["O", 0.5124, 0.5068, 0.6492], ["Sm", 0.5185, 0.3727, 0.9293], ["O", 0.7514, 0.8284, 0.9006], ["O", 0.0114, 0.9971, 0.9641], ["O", 0.6637, 0.9975, 0.8104], ["Sc", 0.4102, 0.1213, 0.8605], ["Sm", 0.6847, 0.9676, 0.8673], ["O", 0.6383, 0.3371, 0.7011], ["Sm", 0.4246, 0.343, 0.6846], ["O", 0.0536, 0.258, 0.7868], ["Sm", 0.6841, 0.7056, 0.6736], ["O", 0.0201, 0.5347, 0.8958], ["O", 0.8361, 0.0106, 0.7511], ["O", 0.1625, 0.333, 0.6482], ["O", 0.0131, 0.5441, 0.7114], ["O", 0.0787, 0.6496, 0.7918], ["Sm", 0.6064, 0.9792, 0.7524], ["O", 0.6618, 0.8507, 0.6466], ["Sm", 0.6991, 0.6359, 0.8692], ["Sm", 0.8535, 0.5244, 0.6794], ["O", 0.858, 0.3825, 0.8218], ["O", 0.6589, 0.3274, 0.9613], ["O", 0.4445, 0.1511, 0.8122]]}, "structure_after_r2scan": {"lattice_angstrom": [[9.228, 5.328, 0.0], [-9.228, 5.328, 0.0], [0.0, 0.0, 44.859]], "sites_fractional": [["Si", 0.9982, 0.4978, 0.611], ["Si", 0.1666, 0.8312, 0.6111], ["Si", 0.9957, 0.9912, 0.609], ["Si", 0.1667, 0.3308, 0.6102], ["Si", 0.3305, 0.6631, 0.6117], ["Si", 0.3301, 0.1621, 0.6118], ["Si", 0.5001, 0.4973, 0.6114], ["Si", 0.6636, 0.8395, 0.6099], ["Si", 0.5002, 0.0023, 0.6101], ["Si", 0.6688, 0.332, 0.6104], ["Si", 0.8328, 0.6648, 0.6089], ["Si", 0.8363, 0.1649, 0.6081], ["C", 0.1655, 0.6642, 0.5974], ["C", 0.3319, 0.9987, 0.5969], ["C", 0.1641, 0.1627, 0.597], ["C", 0.334, 0.4982, 0.5976], ["C", 0.4947, 0.8318, 0.5967], ["C", 0.499, 0.3306, 0.5977], ["C", 0.6647, 0.6677, 0.5975], ["C", 0.8332, 0.9974, 0.5952], ["C", 0.6684, 0.1659, 0.5961], ["C", 0.8333, 0.4987, 0.5962], ["C", 0.0006, 0.8294, 0.5959], ["C", 0.0022, 0.3343, 0.5963], ["Si", 0.1665, 0.6663, 0.5551], ["Si", 0.3329, 0.9997, 0.5549], ["Si", 0.1662, 0.1659, 0.5548], ["Si", 0.3335, 0.4998, 0.5551], ["Si", 0.4984, 0.8328, 0.5548], ["Si", 0.4996, 0.3327, 0.5552], ["Si", 0.6658, 0.6667, 0.555], ["Si", 0.8332, 0.9993, 0.5539], ["Si", 0.6668, 0.1665, 0.5544], ["Si", 0.8336, 0.4997, 0.5545], ["Si", 0.0005, 0.8326, 0.5543], ["Si", 0.0007, 0.334, 0.5545], ["C", 0.1667, 0.5, 0.5409], ["C", 0.3333, 0.8333, 0.5409], ["C", 0.1667, 1.0, 0.5409], ["C", 0.3333, 0.3333, 0.5409], ["C", 0.5, 0.6667, 0.5409], ["C", 0.5, 0.1667, 0.5409], ["C", 0.6667, 0.5, 0.5409], ["C", 0.8333, 0.8333, 0.5409], ["C", 0.6667, 1.0, 0.5409], ["C", 0.8333, 0.3333, 0.5409], ["C", 0.0, 0.6667, 0.5409], ["C", 0.0, 0.1667, 0.5409], ["Si", 0.1667, 0.5, 0.4986], ["Si", 0.3333, 0.8333, 0.4986], ["Si", 0.1667, 1.0, 0.4986], ["Si", 0.3333, 0.3333, 0.4986], ["Si", 0.5, 0.6667, 0.4986], ["Si", 0.5, 0.1667, 0.4986], ["Si", 0.6667, 0.5, 0.4986], ["Si", 0.8333, 0.8333, 0.4986], ["Si", 0.6667, 1.0, 0.4986], ["Si", 0.8333, 0.3333, 0.4986], ["Si", 0.0, 0.6667, 0.4986], ["Si", 0.0, 0.1667, 0.4986], ["C", 0.1667, 0.6667, 0.4846], ["C", 0.3333, 0.0, 0.4846], ["C", 0.1667, 0.1667, 0.4846], ["C", 0.3333, 0.5, 0.4846], ["C", 0.5, 0.8333, 0.4846], ["C", 0.5, 0.3333, 0.4846], ["C", 0.6667, 0.6667, 0.4846], ["C", 0.8333, 0.0, 0.4846], ["C", 0.6667, 0.1667, 0.4846], ["C", 0.8333, 0.5, 0.4846], ["C", 0.0, 0.8333, 0.4846], ["C", 0.0, 0.3333, 0.4846], ["Si", 0.1667, 0.6667, 0.4425], ["Si", 0.3333, 0.0, 0.4425], ["Si", 0.1667, 0.1667, 0.4425], ["Si", 0.3333, 0.5, 0.4425], ["Si", 0.5, 0.8333, 0.4425], ["Si", 0.5, 0.3333, 0.4425], ["Si", 0.6667, 0.6667, 0.4425], ["Si", 0.8333, 0.0, 0.4425], ["Si", 0.6667, 0.1667, 0.4425], ["Si", 0.8333, 0.5, 0.4425], ["Si", 0.0, 0.8333, 0.4425], ["Si", 0.0, 0.3333, 0.4425], ["C", 1.0, 0.5, 0.4286], ["C", 0.1667, 0.8333, 0.4286], ["C", 0.0, 0.0, 0.4286], ["C", 0.1667, 0.3333, 0.4286], ["C", 0.3333, 0.6667, 0.4286], ["C", 0.3333, 0.1667, 0.4286], ["C", 0.5, 0.5, 0.4286], ["C", 0.6667, 0.8333, 0.4286], ["C", 0.5, 1.0, 0.4286], ["C", 0.6667, 0.3333, 0.4286], ["C", 0.8333, 0.6667, 0.4286], ["C", 0.8333, 0.1667, 0.4286], ["Si", 1.0, 0.5, 0.3864], ["Si", 0.1667, 0.8333, 0.3864], ["Si", 0.0, 0.0, 0.3864], ["Si", 0.1667, 0.3333, 0.3864], ["Si", 0.3333, 0.6667, 0.3864], ["Si", 0.3333, 0.1667, 0.3864], ["Si", 0.5, 0.5, 0.3864], ["Si", 0.6667, 0.8333, 0.3864], ["Si", 0.5, 1.0, 0.3864], ["Si", 0.6667, 0.3333, 0.3864], ["Si", 0.8333, 0.6667, 0.3864], ["Si", 0.8333, 0.1667, 0.3864], ["C", 0.1667, 0.6667, 0.3723], ["C", 0.3333, 0.0, 0.3723], ["C", 0.1667, 0.1667, 0.3723], ["C", 0.3333, 0.5, 0.3723], ["C", 0.5, 0.8333, 0.3723], ["C", 0.5, 0.3333, 0.3723], ["C", 0.6667, 0.6667, 0.3723], ["C", 0.8333, 0.0, 0.3723], ["C", 0.6667, 0.1667, 0.3723], ["C", 0.8333, 0.5, 0.3723], ["C", 0.0, 0.8333, 0.3723], ["C", 0.0, 0.3333, 0.3723], ["H", 0.1667, 0.6667, 0.3485], ["H", 0.3333, 0.0, 0.3485], ["H", 0.1667, 0.1667, 0.3485], ["H", 0.3333, 0.5, 0.3485], ["H", 0.5, 0.8333, 0.3485], ["H", 0.5, 0.3333, 0.3485], ["H", 0.6667, 0.6667, 0.3485], ["H", 0.8333, 0.0, 0.3485], ["H", 0.6667, 0.1667, 0.3485], ["H", 0.8333, 0.5, 0.3485], ["H", 0.0, 0.8333, 0.3485], ["H", 0.0, 0.3333, 0.3485], ["Si", 0.002, 0.5, 0.9993], ["Si", 0.1644, 0.8331, 0.0015], ["Si", 0.0017, 0.0006, 0.002], ["Si", 0.1701, 0.3352, 0.9998], ["Si", 0.3361, 0.6683, 0.0013], ["Si", 0.3347, 0.1695, 0.0011], ["Si", 0.5006, 0.5025, 0.0009], ["Si", 0.6672, 0.8361, 0.0017], ["Si", 0.4966, 0.9989, 0.0011], ["Si", 0.6666, 0.3354, 0.9988], ["Si", 0.8307, 0.6714, 0.0004], ["Si", 0.8343, 0.1686, 0.9994], ["C", 0.1669, 0.6664, 0.0139], ["C", 0.3319, 0.0009, 0.0147], ["C", 0.1681, 0.1685, 0.0146], ["C", 0.3343, 0.5011, 0.0146], ["C", 0.5006, 0.8355, 0.0151], ["C", 0.5021, 0.3358, 0.014], ["C", 0.6652, 0.6685, 0.015], ["C", 0.8349, 0.0033, 0.0143], ["C", 0.6667, 0.1682, 0.013], ["C", 0.8343, 0.502, 0.0126], ["C", 0.999, 0.8334, 0.0152], ["C", 0.0008, 0.334, 0.0133], ["Si", 0.1663, 0.6661, 0.0561], ["Si", 0.3328, 0.0001, 0.0564], ["Si", 0.167, 0.1671, 0.0563], ["Si", 0.3335, 0.5, 0.0563], ["Si", 0.5, 0.8336, 0.0566], ["Si", 0.5006, 0.3338, 0.0561], ["Si", 0.6662, 0.6667, 0.0565], ["Si", 0.8336, 0.0009, 0.0563], ["Si", 0.6668, 0.1671, 0.0557], ["Si", 0.8334, 0.5001, 0.0555], ["Si", 0.9997, 0.8331, 0.0566], ["Si", 0.0, 0.3333, 0.0557], ["C", 0.1667, 0.5, 0.07], ["C", 0.3333, 0.8333, 0.07], ["C", 0.1667, 1.0, 0.07], ["C", 0.3333, 0.3333, 0.07], ["C", 0.5, 0.6667, 0.07], ["C", 0.5, 0.1667, 0.07], ["C", 0.6667, 0.5, 0.07], ["C", 0.8333, 0.8333, 0.07], ["C", 0.6667, 1.0, 0.07], ["C", 0.8333, 0.3333, 0.07], ["C", 0.0, 0.6667, 0.07], ["C", 0.0, 0.1667, 0.07], ["Si", 0.1667, 0.5, 0.1123], ["Si", 0.3333, 0.8333, 0.1123], ["Si", 0.1667, 1.0, 0.1123], ["Si", 0.3333, 0.3333, 0.1123], ["Si", 0.5, 0.6667, 0.1123], ["Si", 0.5, 0.1667, 0.1123], ["Si", 0.6667, 0.5, 0.1123], ["Si", 0.8333, 0.8333, 0.1123], ["Si", 0.6667, 1.0, 0.1123], ["Si", 0.8333, 0.3333, 0.1123], ["Si", 0.0, 0.6667, 0.1123], ["Si", 0.0, 0.1667, 0.1123], ["C", 0.1667, 0.6667, 0.1263], ["C", 0.3333, 0.0, 0.1263], ["C", 0.1667, 0.1667, 0.1263], ["C", 0.3333, 0.5, 0.1263], ["C", 0.5, 0.8333, 0.1263], ["C", 0.5, 0.3333, 0.1263], ["C", 0.6667, 0.6667, 0.1263], ["C", 0.8333, 0.0, 0.1263], ["C", 0.6667, 0.1667, 0.1263], ["C", 0.8333, 0.5, 0.1263], ["C", 0.0, 0.8333, 0.1263], ["C", 0.0, 0.3333, 0.1263], ["Si", 0.1667, 0.6667, 0.1684], ["Si", 0.3333, 0.0, 0.1684], ["Si", 0.1667, 0.1667, 0.1684], ["Si", 0.3333, 0.5, 0.1684], ["Si", 0.5, 0.8333, 0.1684], ["Si", 0.5, 0.3333, 0.1684], ["Si", 0.6667, 0.6667, 0.1684], ["Si", 0.8333, 0.0, 0.1684], ["Si", 0.6667, 0.1667, 0.1684], ["Si", 0.8333, 0.5, 0.1684], ["Si", 0.0, 0.8333, 0.1684], ["Si", 0.0, 0.3333, 0.1684], ["C", 1.0, 0.5, 0.1823], ["C", 0.1667, 0.8333, 0.1823], ["C", 0.0, 0.0, 0.1823], ["C", 0.1667, 0.3333, 0.1823], ["C", 0.3333, 0.6667, 0.1823], ["C", 0.3333, 0.1667, 0.1823], ["C", 0.5, 0.5, 0.1823], ["C", 0.6667, 0.8333, 0.1823], ["C", 0.5, 1.0, 0.1823], ["C", 0.6667, 0.3333, 0.1823], ["C", 0.8333, 0.6667, 0.1823], ["C", 0.8333, 0.1667, 0.1823], ["Si", 1.0, 0.5, 0.2245], ["Si", 0.1667, 0.8333, 0.2245], ["Si", 0.0, 0.0, 0.2245], ["Si", 0.1667, 0.3333, 0.2245], ["Si", 0.3333, 0.6667, 0.2245], ["Si", 0.3333, 0.1667, 0.2245], ["Si", 0.5, 0.5, 0.2245], ["Si", 0.6667, 0.8333, 0.2245], ["Si", 0.5, 1.0, 0.2245], ["Si", 0.6667, 0.3333, 0.2245], ["Si", 0.8333, 0.6667, 0.2245], ["Si", 0.8333, 0.1667, 0.2245], ["C", 0.1667, 0.6667, 0.2386], ["C", 0.3333, 0.0, 0.2386], ["C", 0.1667, 0.1667, 0.2386], ["C", 0.3333, 0.5, 0.2386], ["C", 0.5, 0.8333, 0.2386], ["C", 0.5, 0.3333, 0.2386], ["C", 0.6667, 0.6667, 0.2386], ["C", 0.8333, 0.0, 0.2386], ["C", 0.6667, 0.1667, 0.2386], ["C", 0.8333, 0.5, 0.2386], ["C", 0.0, 0.8333, 0.2386], ["C", 0.0, 0.3333, 0.2386], ["H", 0.1667, 0.6667, 0.2624], ["H", 0.3333, 0.0, 0.2624], ["H", 0.1667, 0.1667, 0.2624], ["H", 0.3333, 0.5, 0.2624], ["H", 0.5, 0.8333, 0.2624], ["H", 0.5, 0.3333, 0.2624], ["H", 0.6667, 0.6667, 0.2624], ["H", 0.8333, 0.0, 0.2624], ["H", 0.6667, 0.1667, 0.2624], ["H", 0.8333, 0.5, 0.2624], ["H", 0.0, 0.8333, 0.2624], ["H", 0.0, 0.3333, 0.2624], ["Sm", 0.4052, 0.5342, 0.744], ["O", 0.8314, 0.6653, 0.6454], ["O", 0.4699, 0.4969, 0.8955], ["Sm", 0.4441, 0.7355, 0.8086], ["O", 0.1106, 0.7966, 0.9076], ["O", 0.8509, 0.1608, 0.6441], ["Sm", 0.0923, 0.4334, 0.8124], ["Sm", 0.4094, 0.3416, 0.8097], ["O", 0.656, 0.1713, 0.7671], ["Sm", 0.7965, 0.7476, 0.7462], ["O", 0.3396, 0.1748, 0.9645], ["O", 0.3581, 0.8429, 0.7755], ["O", 0.5036, 0.5053, 0.9641], ["O", 0.7066, 0.4415, 0.9012], ["O", 0.3048, 0.6588, 0.718], ["O", 0.5925, 0.5699, 0.7153], ["O", 0.2529, 0.3692, 0.7102], ["O", 0.3159, 0.2256, 0.8537], ["O", 0.6389, 0.481, 0.8229], ["O", 0.7995, 0.5548, 0.7645], ["Sm", 0.915, 0.6016, 0.9326], ["O", 0.8772, 0.9695, 0.8488], ["O", 0.6813, 0.3338, 0.6464], ["O", 0.3469, 0.6752, 0.965], ["O", 0.2069, 0.8735, 0.7092], ["Sm", 0.207, 0.8932, 0.8022], ["Sm", 0.3603, 0.8433, 0.6786], ["Sm", 0.8159, 0.3576, 0.87], ["O", 0.4144, 0.3273, 0.7598], ["Sm", 0.0868, 0.1496, 0.8644], ["O", 0.9877, 0.8619, 0.7846], ["Sm", 0.8451, 0.9901, 0.9335], ["O", 0.4846, 0.9924, 0.9647], ["O", 0.408, 0.1112, 0.9083], ["Sc", 0.6333, 0.1558, 0.8113], ["O", 0.2462, 0.6479, 0.8426], ["Sc", 0.1094, 0.6961, 0.8693], ["O", 0.6065, 0.1331, 0.8586], ["Sc", 0.329, 0.5486, 0.8708], ["O", 0.9113, 0.6206, 0.851], ["O", 0.0808, 0.1414, 0.9121], ["Sc", 0.8559, 0.5529, 0.8071], ["O", 0.3214, 0.6546, 0.6486], ["Sm", 0.6373, 0.1413, 0.9311], ["O", 0.0934, 0.0742, 0.7001], ["Sm", 0.5207, 0.677, 0.9321], ["Sm", 0.1385, 0.6949, 0.7417], ["O", 0.8239, 0.6821, 0.9645], ["O", 0.8327, 0.1689, 0.9619], ["O", 0.9405, 0.2311, 0.7], ["O", 0.8333, 0.1757, 0.8995], ["Sc", 0.0084, 0.1475, 0.6675], ["Sm", 0.1758, 0.015, 0.9339], ["Sm", 0.6232, 0.3445, 0.7485], ["Sm", 0.0502, 0.183, 0.7369], ["O", 0.5497, 0.9091, 0.912], ["O", 0.1295, 0.37, 0.8589], ["Sc", 0.0746, 0.8979, 0.6803], ["Sm", 0.3182, 0.8139, 0.9326], ["O", 0.0052, 0.4964, 0.9619], ["O", 0.1591, 0.831, 0.965], ["O", 0.32, 0.4986, 0.7945], ["O", 0.3206, 0.1569, 0.6482], ["O", 0.5066, 0.0161, 0.6464], ["O", 0.5324, 0.7024, 0.8521], ["O", 0.6708, 0.8436, 0.9654], ["Sm", 0.8743, 0.9881, 0.7995], ["O", 0.9933, 0.4933, 0.6478], ["O", 0.1771, 0.3384, 0.9638], ["O", 0.8865, 0.7482, 0.7006], ["O", 0.2269, 0.9048, 0.851], ["O", 0.5696, 0.9624, 0.704], ["O", 0.1685, 0.8326, 0.6478], ["Sm", 0.1508, 0.4803, 0.6831], ["O", 0.9845, 0.9729, 0.6458], ["Sm", 0.0656, 0.3673, 0.927], ["O", 0.5895, 0.7376, 0.769], ["Sm", 0.6956, 0.1595, 0.6772], ["O", 0.29, 0.6101, 0.9079], ["O", 0.5061, 0.4983, 0.6488], ["Sm", 0.491, 0.3473, 0.9298], ["O", 0.7368, 0.7956, 0.9021], ["O", 0.005, 0.9972, 0.9656], ["O", 0.6492, 0.9743, 0.8127], ["Sc", 0.3969, 0.0966, 0.8616], ["Sm", 0.6704, 0.9473, 0.8678], ["O", 0.6192, 0.3104, 0.7011], ["Sm", 0.4086, 0.3172, 0.683], ["O", 0.0483, 0.2127, 0.792], ["Sm", 0.677, 0.7053, 0.6722], ["O", 0.0053, 0.5073, 0.8964], ["O", 0.8308, 0.9855, 0.7487], ["O", 0.1654, 0.3243, 0.6473], ["O", 0.9974, 0.5199, 0.7117], ["O", 0.0683, 0.6269, 0.793], ["Sm", 0.5926, 0.9495, 0.7511], ["O", 0.6586, 0.8594, 0.6458], ["Sm", 0.6865, 0.6143, 0.8686], ["Sm", 0.8376, 0.5142, 0.6796], ["O", 0.8358, 0.3524, 0.8185], ["O", 0.6628, 0.3335, 0.9615], ["O", 0.4274, 0.1247, 0.8121]]}, "definitions": "The barrier for holes is the channel's valence edge less the insulator's, and that for electrons is the insulator's conduction edge less the channel's. By our own rule, the glass's valence edge passes over one filled level for every 20 anions, which in oxides usually puts it 0.2 to 0.7 eV under the highest, and with nitrogen can put it further. Its conduction edge passes over up to as many empty levels that are spread over fewer than ten atoms.", "notes_on_the_results": {"caveats": ["Half or more of this design's stacks partly crystallised, so its mean barriers aren't those of a wholly amorphous insulator."]}, "run_times": ["r²SCAN and HSE06 on the channel's crystal in our DFT code (8 atoms): 8 s on 16 vCPUs (Intel Xeon).", "melt, quench and vibrations of the glass with PET-MAD, 6 runs (100 atoms): 2,267 to 2,489 s each on 4 vCPUs (AMD EPYC).", "r²SCAN relaxation of the glass in our DFT code, 6 runs (100 atoms): 123 to 608 s each on 16 vCPUs (AMD EPYC, Intel Xeon).", "levels of the glass in our DFT code, once with HSE06 and twice with dielectric-dependent PBE0, 6 runs (100 atoms): 244 to 701 s each on 16 vCPUs (AMD EPYC, Intel Xeon).", "melt and quench of the insulator on the channel with PET-MAD, 10 runs (270 atoms): 1,084 to 4,039 s each on 16 vCPUs (AMD EPYC).", "r²SCAN relaxation of the stack in our DFT code, 10 runs (366 atoms): 302 to 954 s each on 16 vCPUs (AMD EPYC, Intel Xeon)."]}